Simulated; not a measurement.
{"formula": "IrSi", "space_group": "Pnma", "property": "relaxed structure and ground state", "method": {"name": "r²SCAN+D3", "program": "dft", "in_general": "The crystal is relaxed with density functional theory in a plane-wave PAW code, using r²SCAN+D3, with spin. That is r²SCAN, a meta-GGA functional, with the D3(BJ) correction for dispersion forces. DFT starts from a learned potential's guess (PET-MAD or PET-OMat) where that lies near the starting structure, and from the starting structure too where the guess goes far. A few collinear magnetic orders are tried wherever a moment survives, and the relaxation keeps the starting symmetry unless such an order lowers it. All this is at 0 K, for perfectly ordered crystals, without zero-point energy, spin–orbit coupling or a Hubbard U. D3 adds an attraction between pairs of atoms, whose strength goes by their elements and their numbers of neighbours. It is used with Becke–Johnson damping and without its three-body term. D4 has one, but its pair terms differ too, since they depend on charges and have other fitted numbers. In the binding between layers, chains or molecules, that difference outweighed the triples in about half of 38 crystals that we compared. For some elements the pairs' strength can change abruptly with the number of neighbours, which put steps of up to 75 meV per atom in the energies of their measured crystals as we scaled the cells. Such steps turned up with Cr, Mn, Fe, Co, Ni, Ge, Mo, Tc, Ru, Pd, In, Sn, W, Re, Tl and Pb, though seldom with some of them."}, "structure": {"cell": {"a": 5.527, "b": 3.223, "c": 6.256}, "sites": [["Ir", "4c", 0.0026, 0.25, 0.2048], ["Si", "4c", 0.1814, 0.25, 0.5624]], "relaxed_in": "r²SCAN+D3", "starting_structure": "a measured one from the Crystallography Open Database", "before_relaxation": {"space_group": "Pnma", "cell": {"a": 5.558, "b": 3.211, "c": 6.273}, "sites": [["Ir", "4c", 0.005, 0.25, 0.2], ["Si", "4c", 0.19, 0.25, 0.57]]}}, "values": {"volume_Å3_per_atom": 13.93, "density_g_per_cm3": 13.13, "formation_energy_eV_per_atom": -0.758, "band_gap_eV": 0.0, "magnetic_order": "none"}, "measured": ["Measured at an unlisted temperature: a = 5.558 Å, b = 3.211 Å and c = 6.273 Å (Korst et al., Journal of Physical Chemistry 61, 1541, 1957; COD 1527672). The relaxed volume is 0.5% smaller. In the measured cell, the relaxed fractional coordinates put every atom within 0.07 Å of its measured place."], "notes_on_the_results": {"notes": ["Relaxed IrSi: space group Pnma, 8 atoms in the primitive cell, 13.93 Å³ per atom, 13.13 g/cm³", "Neighbours: Ir has 6 Si at 2.40 to 2.54 Å and 4 Ir (2 at 2.82 and 2 at 3.03 Å). Si has 6 Ir at 2.40 to 2.54 Å and 2 Si at 2.69 Å.", "Formation energy: −0.758 eV per atom, from fcc Ir (space group Fm-3m) and Si (space group Fd-3m).", "Magnetism: no moments. No lower state came from starting with parallel spins.", "Band gap (r²SCAN+D3): none, so it is a metal. The density of states at the Fermi level, averaged over about 0.1 eV, is 0.34 per eV per atom."]}, "run_times": {"this_calculation": ["r²SCAN+D3 single point, 5 runs (8 atoms): from 7 s (320 k-points, light settings) to 13 s (792 k-points) on 4 vCPUs (AMD EPYC), summing to 50 s.", "r²SCAN+D3 relaxation, 2 runs (8 atoms): 5 s (360 k-points, 5 steps) and 6 s (320 k-points, 10 steps) on 16 vCPUs (AMD EPYC).", "r²SCAN+D3 single point with band energies (8 atoms, 400 k-points, bands at 345 k-points): 5 s on 16 vCPUs (AMD EPYC).", "s-dftd3, D3 dispersion energies at several volumes (8 atoms): 1 s on 4 vCPUs (Intel Xeon).", "Together these used 7.7 vCPU-minutes."]}}